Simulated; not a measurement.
{"step": "WCl5* + Si* → WCl4* + SiCl*", "face": "W(110)", "about": "Part of a network of reactions for the thermal atomic layer deposition of W on itself. The slab was cut from the crystal at rev-vdW-DF2's lattice (a = 3.172 Å), and is 6.7 Å thick, with its lowest 50% of atoms held. In rev-vdW-DF2's tests of this slab with Cl, CO and an adatom, a finer k-mesh than the energies' moved an energy of adsorption by up to 0.04 eV (2.1%), a wider cell (where the site was the same) by 0.010 eV (0.5%), and more held layers by 0.02 eV (0.8%), where the percentages are of those energies' mean size.", "method": "Plane-wave PAW DFT in our DFT code. rev-vdW-DF2 made the structures and vibrations, from starts that learned potentials proposed, and r²SCAN+rVV10, optB88-vdW and RPBE are single points on those structures. optB88-vdW is close kin to rev-vdW-DF2, so their agreement shows little, and RPBE has no dispersion, so it binds large fragments too weakly. A star marks what is adsorbed. Each fragment is alone in its cell on a clean face, where a film that grows is crowded and rough. Energies are electronic, with no zero-point energy unless they say so. The slab is W64, with its lowest 32 atoms held, in a cell of 1.14 nm² by 25 Å, with a dipole correction. Its k-mesh is 3×3 for structures and 3×3 for energies, which are extrapolated from a Gaussian smearing of 0.2 eV. Each energy had a search for lower electronic states. rev-vdW-DF2's also tested for a magnet, and the other methods have spin only where it found one. Wavenumbers are with the slab held still, so by the reduced mass the stretch of a bond to one of its atoms is too low, by up to about half where that atom is much the lighter. Reactants and products are each at their lowest found, and apart, from runs that aren't among those timed here. For a metal complex that any cycle doses, a whole silane, H2, O2, O3 and N2O, that is only among the forms in which it lands from the gas. Atoms count as bonded within 1.22 times the sum of their covalent radii plus 0.1 Å, and hollows of different stacking aren't told apart.", "search": "The learned potential PET-MAD began 36 scans and 80 guesses with the bonds half made, and refined the lowest. Another learned potential climbed from 32 copies of the lowest tops. DFT tried 2 of the lowest paths, and a lower one may exist. Moves between sites and conformers are taken to be faster than the step. One calculator jumped between all these structures, which is the likely cause of any warning on its trajectory's energy.", "known_errors": ["Against 15 barriers of small molecules on Ru, Rh, Ir and NiAl, derived from measurements (three are those of functionals that match molecular beams, one of them RPBE), the mean absolute error was 0.41 eV (46% of the mean size) in rev-vdW-DF2, 0.50 (55%) in r²SCAN+rVV10, 0.35 (39%) in optB88-vdW and 0.16 (18%) in RPBE. On average rev-vdW-DF2 put the 7 from the gas 0.56 eV (77%) too low, the 5 splittings on the surface 0.29 eV (31%) too low and the 3 recombinations 0.28 eV (22%) too high. In rev-vdW-DF2, 29 differences between them of over 0.2 eV (0.87 on average) were 58% off, and 86% had the right sign. So rev-vdW-DF2 missed our pass mark (0.2 eV and 25%, with differences under 50% off and 85% right in sign). RPBE met it. Trends between faces are barely tested. No measured case had a halogen, a precursor or a large ligand, or was on Mo or a silicide.", "In all 26 whole reactions that were checked against tabulated enthalpies (of metal halides, carbonyls and RuO₄), all four methods put the way from the gaseous precursor to the film too far uphill, by a mean 1.6 to 1.9 eV a molecule (47% to 57% of the mean size). Their spread doesn't show this error, and how it's shared among the steps is unknown.", "A random 162 steps were searched again on PET-MAD alone, about three times as hard and from another seed. In rev-vdW-DF2 its top was over 0.1 eV lower (about 14% of a typical barrier) in 24, and that much higher in 11. Only 10 of the lower ones were converged saddles that lead to the products, and those were at most 0.5 eV lower.", "As a test of the program alone, VASP made r²SCAN+rVV10 single points on the same structures for 1099 steps of smaller fragments without spin. Its barriers differed from our DFT code's by a mean 0.004 eV (0.6% of their mean size), and by at most 0.03."], "outcome": "On the lowest proposed path DFT couldn't converge this step's saddle, so the barrier is only an estimate, which may be too high or too low. The top is no stationary point: DFT relaxed it with its reacting coordinates held where PET-MAD's path was highest, and with springs on any other bond within the adsorbate that was about to part. ", "reaction_energy_eV": {"rev-vdW-DF2": -0.17, "r²SCAN+rVV10": -0.19, "optB88-vdW": -0.19, "RPBE": -0.41, "range": "0.24 eV, 100% of their mean size (0.02 eV without RPBE)", "signs": "agree"}, "in_rev-vdW-DF2": {"apart": {"WCl5*": "W to 4 W; Cl to 1 W (×2); Cl to 2 W (×2)", "Si*": "Si to 4 W", "WCl4*": "W to 4 W; Cl to 1 W (×3); Cl to 2 W", "SiCl*": "Si to 4 W"}, "at_the_top": {"bonds_to_the_slab_Å": {"W1–W(s)": [2.57, 2.81, 2.98, 3.2], "Cl2–W(s)": [2.56, 2.64], "Cl3–W(s)": [2.52], "Cl5–W(s)": [2.51], "Cl6–W(s)": [2.51, 2.67, 2.72], "Si7–W(s)": [2.45, 2.61, 2.62]}, "own_bonds_Å": {"W1–Cl2": 2.59, "W1–Cl3": 2.38, "W1–Cl4": 2.29, "W1–Cl5": 2.41, "Cl6–Si7": 2.48}, "bader_charge_e": -1.77, "bader_charges_e": {"W1": 1.03, "Cl2": -0.57, "Cl3": -0.54, "Cl4": -0.51, "Cl5": -0.54, "Cl6": -0.6, "Si7": -0.05}, "work_function_eV": {"clean": 5.02, "with_it": 4.96}, "d_band_centre_of_the_bonded_atoms_when_clean_eV": 0.0, "largest_move_of_a_slab_atom_Å": 0.16, "wavenumbers_cm-1": "36i 45 55 63 65 101 107 119 124 145 149 178 191 193 217 218 249 282 294 316 352", "structure_Å": "W1 0.00 0.00 2.20; Cl2 2.06 1.58 2.19; Cl3 1.69 -1.64 2.57; Cl4 -0.92 1.43 3.74; Cl5 -1.72 -1.64 2.62; Cl6 -3.56 2.39 2.02; Si7 -4.67 4.61 1.87; W(s) -2.09 1.17 0.08; W(s) -1.28 -1.43 0.16; W(s) 0.59 1.23 0.02; W(s) 1.48 -1.45 0.06; W(s) 3.38 1.16 0.03; W(s) -4.91 1.20 0.05; W(s) -3.04 3.77 0.00; W(s) -5.94 3.75 -0.04; W(s) -3.99 6.34 0.03"}}, "notes_on_the_results": {"doubts": ["The minimum just before the top, with the reactants side by side, lies 0.10 eV below them apart, so the barrier from there is that much higher."]}, "run_times": ["a search for a fragment's poses with the learned potential PET-MAD (70 atoms): 899 s on 16 vCPUs (AMD EPYC).", "a search for a step's saddles with the learned potential PET-MAD (71 atoms): 2,013 s on 16 vCPUs (AMD EPYC).", "rev-vdW-DF2 search for a saddle and its ends in our DFT code, with the learned potential PET-MAD choosing the steps (71 atoms): 12,336 s on 16 vCPUs (Intel Xeon).", "rev-vdW-DF2 relaxation of a slab in our DFT code (64 atoms): 78 s on 16 vCPUs (Intel Xeon).", "rev-vdW-DF2 single point on a slab in our DFT code, with a search for lower electronic states, 3 runs (64 to 71 atoms): 122 to 333 s each on 16 vCPUs (AMD EPYC, Intel Xeon).", "r²SCAN+rVV10 single point on a slab in our DFT code, with a search for lower electronic states, 2 runs (64 to 71 atoms): 151 to 307 s each on 16 vCPUs (AMD EPYC, Intel Xeon).", "optB88-vdW single point on a slab in our DFT code, with a search for lower electronic states, 2 runs (64 to 71 atoms): 45 to 48 s each on 16 vCPUs (AMD EPYC).", "RPBE single point on a slab in our DFT code, with a search for lower electronic states, 2 runs (64 to 71 atoms): 29 to 82 s each on 16 vCPUs (AMD EPYC, Intel Xeon).", "searches for saddles and their ends with a learned potential, and not DFT (71 atoms): 6 s on one shared H100.", "rev-vdW-DF2 force constants of an adsorbate by finite differences in our DFT code, 2 runs (71 atoms): 491 to 2,121 s each on 16 vCPUs (AMD EPYC, Intel Xeon)."]}